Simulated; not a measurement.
{"formula": "Zr2Pt9Au", "space_group": "P4/mmm", "property": "Mössbauer parameters", "of": {"nucleus": "197Au"}, "method": {"name": "r²SCAN", "program": "dft", "known_error": "Those of linear gold(I) were 11 to 38% too small, and those of square-planar gold(III) up to 1.9 mm/s off, most of all where the measured one is near zero."}, "notes": ["Spin–orbit coupling is left out, which can move the gradients at and beside Pt and Au. In our tests it moved some heavy elements' by next to nothing, and Bi's in Bi₂Se₃ by over half."], "values": {"sites": {"Au": {"isomer_shift_mm_per_s": null, "quadrupole_splitting_mm_per_s": 0.43, "Vzz_1e21_V_per_m2": 4.01, "asymmetry": 0, "Vzz_axis": "along c"}}}, "structure": {"cell": {"a": 3.998, "c": 12.113}, "sites": [["Zr", "2g", 0, 0, 0.329], ["Pt", "1c", 0.5, 0.5, 0], ["Pt", "2e", 0, 0.5, 0.5], ["Pt", "2h", 0.5, 0.5, 0.3353], ["Pt", "4i", 0, 0.5, 0.1707], ["Au", "1a", 0, 0, 0]], "relaxed_in": "r²SCAN", "starting_structure": "a calculated one from the Alexandria database"}, "ground_state": {"method": "r²SCAN", "program": "dft", "energy_above_hull_meV_per_atom": 11, "magnetic_order": "none"}, "notes_on_the_results": {"notes": ["The parameters are for atoms at rest. Velocities are for the γ ray of 77.3 keV. The splitting has the sign of eQVzz, for the ground level's tabulated quadrupole moment Q of +547 mb (Stone, IAEA, INDC(NDS)-0833, 2021).", "At Au the isomer shift comes out as +0.21 mm/s.", "At Au, a coarser mesh of k-points changes the quadrupole splitting by 0.10 mm/s.", "By Löwdin's projections in the DFT code, Au's d orbitals hold 9.68 electrons, and dxy + dx²−y² − (dxz + dyz)/2 − dz² is −0.02, with z along the axis of Vzz. These counts move charge from anions to cations, so they compare only between sites with like neighbours, and to about 0.03 electron. A positive imbalance makes Vzz more positive, but uneven p orbitals, which aren't counted, often outweigh it.", "The isomer shift is against a source in Pt, from the density at the nucleus by a straight line that is fitted to the measured shifts of 12 sites. It misses those by nearly a fifth of their range, so the shift isn't given as a value."]}, "run_times": {"this_property": ["r²SCAN single point with electric field gradients (12 atoms, 968 k-points): 47 s on 4 vCPUs (Intel Xeon).", "r²SCAN single point with electric field gradients on a coarser k-mesh as a check (12 atoms, 486 k-points): 47 s on 4 vCPUs (Intel Xeon).", "r²SCAN single point (12 atoms, 486 k-points): 59 s on 4 vCPUs (Intel Xeon).", "Together these used 10 vCPU-minutes."]}}